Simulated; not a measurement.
{"formula": "Ba2SbTe5", "space_group": "I4mm", "property": "relaxed structure and formation energy", "method": {"name": "r²SCAN+rVV10", "program": "dft"}, "notes": ["A learned potential took the relaxation's first steps, and DFT finished it. No distortion of lower symmetry was looked for, except any that an order of spins or orbitals brings, so the crystal may be unstable against one.", "The values with spin–orbit coupling rest on a further run, with no atom moved. All the others leave it out.", "The hull is built from a list of measured and predicted phases of these elements, in the same method. Most of those were relaxed by a learned potential and then loosely by DFT, which in a few left the potential's cell as it was.", "The states at the Fermi level are averaged over about 0.1 eV.", "A label such as Te1 counts that element's sites, in the structure's order.", "Through its 8 Te, Ba shares faces with 2 Ba, edges with 4 Ba and 4 Sb, and corners with 8 Ba. Through its 5 Te, Sb shares edges with 8 Ba.", "The formation energy is relative to bcc Ba, rhombohedral Sb and trigonal Te.", "Our list of phases has no other structure of this formula, so none was compared."], "structure": {"cell": {"a": 8.318, "c": 8.699}, "sites": [["Ba", "4b", 0, 0.5, 0], ["Sb", "2a", 0, 0, 0.1782], ["Te", "2a", 0, 0, 0.8322], ["Te", "8c", 0.2456, 0.2456, 0.2516]], "relaxed_in": "r²SCAN+rVV10", "before_relaxation": {"source": "a calculated one from the Alexandria database", "space_group": "I4mm", "cell": {"a": 8.389, "c": 8.859}, "sites": [["Ba", "4b", 0, 0.5, 0], ["Sb", "2a", 0, 0, 0.1785], ["Te", "2a", 0, 0, 0.8278], ["Te", "8c", 0.2464, 0.2464, 0.2518]]}}, "values": {"formation_energy_eV_per_atom": -1.013, "energy_above_hull_meV_per_atom": 110, "cohesive_energy_eV_per_atom": 3.48, "band_gap_eV": 0.0, "states_at_fermi_level_per_eV_per_atom": 0.25, "unenhanced_sommerfeld_coefficient_mJ_per_K2_per_mol_of_atoms": 0.59, "density_g_per_cm3": 5.71, "volume_Å3_per_atom": 37.62, "magnetic_order": "none", "formation_energy_with_spin_orbit_eV_per_atom": -1.01, "band_gap_with_spin_orbit_eV": 0.0, "states_at_fermi_level_with_spin_orbit_per_eV_per_atom": 0.26, "dimensions_of_bonding": 3, "is_polar": true, "nearest_neighbours_Å": {"Sb–Te": 2.96, "Ba–Te": 3.65}, "neighbours": {"Ba": "8 Te (4 at 3.65 and 4 at 3.67 Å) [BaTe₈ cube; 2 more Te at 4.41 Å]", "Sb": "5 Te (4 at 2.96 and 1 at 3.01 Å) [SbTe₅ square pyramid]", "Te1": "1 Sb at 3.01 Å and 4 Te at 3.07 Å", "Te2": "1 Sb at 2.96 Å, 1 Te at 3.07 Å (Sb–Te–Te 179°) and 4 Ba (2 at 3.65 and 2 at 3.67 Å)"}, "lowest_mixture_of_other_formulas": [{"formula": "BaSbTe3", "space_group": "P2_12_12_1", "share_of_atoms": 0.625, "formation_energy_eV_per_atom": -0.937, "structure_is_from": "the Materials Project"}, {"formula": "BaTe2", "space_group": "I4/mcm", "share_of_atoms": 0.375, "formation_energy_eV_per_atom": -1.433, "structure_is_from": "the Materials Project"}], "energy_above_that_mixture_meV_per_atom": 110}, "notes_on_the_results": {"notes": ["No moments survive from a start with parallel spins."], "on_the_method": {"known_error": "On compounds with a large volume per atom in our tests, it missed measured formation enthalpies by 0.06 eV per atom and volumes by 1.7% on average. Its competing phases and elements may have used any of our builds. Put on one zero, their energies agreed within 0.13 meV per atom in nine of ten, but about one magnetic run in fifty ended in another state."}}, "run_times": {"relaxation_and_ground_state": ["The learned potential PET-MAD, first guess at the structure, which DFT may not use (8 atoms): 18 s on 4 vCPUs (AMD EPYC).", "r²SCAN+rVV10 single point, 3 runs (8 atoms): from 9 s (3×3×3 k-mesh, spin-polarised) to 15 s (5×5×5 k-mesh, spin-polarised, light settings) on 4 vCPUs (AMD EPYC), summing to 34 s.", "r²SCAN+rVV10 relaxation, 2 runs (8 atoms, 7 steps): 13 s (5×5×5 k-mesh) and 17 s (7×7×7 k-mesh) on 16 vCPUs (AMD EPYC).", "r²SCAN+rVV10 single point with band energies (8 atoms, 192 k-points, bands at 94 k-points): 13 s on 16 vCPUs (AMD EPYC).", "r²SCAN+rVV10 single point with density of states (8 atoms, 4×4×4 k-mesh, 8×8×8 k-mesh for the density of states): 20 s on 4 vCPUs (AMD EPYC).", "r²SCAN+rVV10+SOC single point with density of states (8 atoms, 4×4×4 k-mesh, 8×8×8 k-mesh for the density of states): 17 s on 16 vCPUs (AMD EPYC).", "Together these used 21 vCPU-minutes."]}}